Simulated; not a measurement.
{"series": "Wet etching by HF, with 3 further water molecules: Si–SiH₃, with H or NH₂ on the centre", "what_changes": "the number of NH₂ groups on the centre", "about": "These values are gathered from the members' own records, and the series may have further members that aren't given here. A pair of members is compared in the methods that have both. The methods disagree on it if two put it in opposite orders, each by more than any stated margin, and it's otherwise too close to tell if one is within that margin. Signs are counted likewise. A percentage is null where the mean size is within the margin. Agreement between methods doesn't show that they're right.", "quantities": [{"quantity": "the free-energy barrier at 25 °C, in kJ/mol, as the largest rise from the separate reactants, their complex or an intermediate", "methods_and_checks": ["Each cluster is a free molecule, whose name gives the bond that breaks after a dash, or as atoms 1 and 2 of its SMILES, and one step's rate isn't a film's etch rate. The functionals' values are def2-TZVPD single points by PySCF 2.15.1, in SMD water unless another continuum is named, on B3LYP-D4's structures, which a learned potential proposed, and with B3LYP-D4's vibrations. Any CCSD(T) is Psi4 1.11's DLPNO, with MP2's correction to the basis limit and ωB97M-V's solvation. The separate reactants are the cluster alone, and the etchant with its waters, each at 1 mol/L but for water, which is pure. Every method's barrier is along the path whose top is the lowest found by ωB97M-V, though it may start from a minimum beside that path, and every method's highest free energy is on that same path, which needn't be the lowest by the other methods. These calculations missed their check against measurements. ωB97M-V's barriers are 13 kJ/mol (17%) off on average for molecules in water, and order 49 of 53 clearly different pairs rightly, but its differences are about as far off as the measured ones are large. Against films' etch rates it's 27 kJ/mol (30%) off for Si, Ge and their compounds, and 44 (54%) too low for metals' oxides. It orders only 24 of 35 clear pairs of films rightly, and wrongly makes nitride faster than silica in dilute HF, and Ge slower than Si in H₂O₂."]}, {"quantity": "the path's highest free energy above the separate reactants at 25 °C, in kJ/mol", "methods_and_checks": ["Each cluster is a free molecule, whose name gives the bond that breaks after a dash, or as atoms 1 and 2 of its SMILES, and one step's rate isn't a film's etch rate. The functionals' values are def2-TZVPD single points by PySCF 2.15.1, in SMD water unless another continuum is named, on B3LYP-D4's structures, which a learned potential proposed, and with B3LYP-D4's vibrations. Any CCSD(T) is Psi4 1.11's DLPNO, with MP2's correction to the basis limit and ωB97M-V's solvation. The separate reactants are the cluster alone, and the etchant with its waters, each at 1 mol/L but for water, which is pure. Every method's barrier is along the path whose top is the lowest found by ωB97M-V, though it may start from a minimum beside that path, and every method's highest free energy is on that same path, which needn't be the lowest by the other methods. These calculations missed their check against measurements. ωB97M-V's barriers are 13 kJ/mol (17%) off on average for molecules in water, and order 49 of 53 clearly different pairs rightly, but its differences are about as far off as the measured ones are large. Against films' etch rates it's 27 kJ/mol (30%) off for Si, Ge and their compounds, and 44 (54%) too low for metals' oxides. It orders only 24 of 35 clear pairs of films rightly, and wrongly makes nitride faster than silica in dilute HF, and Ge slower than Si in H₂O₂."], "members": [{"member": "SiH₃–SiH₃", "ωB97M-V": 108.3, "PBE0-D3(BJ)": 107.5, "r²SCAN-D4": 104.2, "LC-ωPBE-D3(BJ)": 120.4, "CCSD(T)": 124.0, "ωB97M-V in C-PCM": 120.0}, {"member": "SiH₂(NH₂)–SiH₃", "ωB97M-V": 41.9, "PBE0-D3(BJ)": 49.5, "r²SCAN-D4": 43.3, "LC-ωPBE-D3(BJ)": 58.1, "CCSD(T)": 54.5, "ωB97M-V in C-PCM": 46.2}, {"member": "SiH(NH₂)₂–SiH₃", "ωB97M-V": 17.0, "PBE0-D3(BJ)": 16.6, "r²SCAN-D4": 6.6, "LC-ωPBE-D3(BJ)": 17.0, "CCSD(T)": 24.4, "ωB97M-V in C-PCM": 19.4}, {"member": "Si(NH₂)₃–SiH₃", "ωB97M-V": 21.3, "PBE0-D3(BJ)": 24.7, "r²SCAN-D4": 21.1, "LC-ωPBE-D3(BJ)": 18.8, "CCSD(T)": 29.5, "ωB97M-V in C-PCM": 30.6}], "agreement": {"margin": 4.0, "all methods": {"on_each_member's_sign": {"agree": 4, "disagree": 0}, "on_each_pair's_order": {"agree": 5, "disagree": 0, "too_close_to_tell": 1}}, "PBE0-D3(BJ) against ωB97M-V": {"on_each_member's_sign": {"agree": 4, "disagree": 0}, "on_each_pair's_order": {"agree": 6, "disagree": 0}, "mean_difference": 2.45, "mean_absolute_difference_as_percent_of_the_mean_size": 6.5, "mean_absolute_difference_in_changes_between_members_as_percent_of_their_mean_size": 9.8}, "r²SCAN-D4 against ωB97M-V": {"on_each_member's_sign": {"agree": 4, "disagree": 0}, "on_each_pair's_order": {"agree": 6, "disagree": 0}, "mean_difference": -3.32, "mean_absolute_difference_as_percent_of_the_mean_size": 8.5, "mean_absolute_difference_in_changes_between_members_as_percent_of_their_mean_size": 13.3}, "LC-ωPBE-D3(BJ) against ωB97M-V": {"on_each_member's_sign": {"agree": 4, "disagree": 0}, "on_each_pair's_order": {"agree": 5, "disagree": 0, "too_close_to_tell": 1}, "mean_difference": 6.45, "mean_absolute_difference_as_percent_of_the_mean_size": 16.3, "mean_absolute_difference_in_changes_between_members_as_percent_of_their_mean_size": 23.2}, "CCSD(T) against ωB97M-V": {"on_each_member's_sign": {"agree": 4, "disagree": 0}, "on_each_pair's_order": {"agree": 6, "disagree": 0}, "mean_difference": 11.0, "mean_absolute_difference_as_percent_of_the_mean_size": 23.3, "mean_absolute_difference_in_changes_between_members_as_percent_of_their_mean_size": 9.9}, "ωB97M-V in C-PCM against ωB97M-V": {"on_each_member's_sign": {"agree": 4, "disagree": 0}, "on_each_pair's_order": {"agree": 6, "disagree": 0}, "mean_difference": 6.93, "mean_absolute_difference_as_percent_of_the_mean_size": 14.7, "mean_absolute_difference_in_changes_between_members_as_percent_of_their_mean_size": 11.2}}}, {"quantity": "the free energy of the whole reaction with the neutral reagent, between separate molecules with no explicit water at 25 °C, in kJ/mol", "methods_and_checks": ["Each cluster is a free molecule, whose name gives the bond that breaks after a dash, or as atoms 1 and 2 of its SMILES, and one step's rate isn't a film's etch rate. The functionals' values are def2-TZVPD single points by PySCF 2.15.1, in SMD water unless another continuum is named, on B3LYP-D4's structures, which a learned potential proposed, and with B3LYP-D4's vibrations. Any CCSD(T) is Psi4 1.11's DLPNO, with MP2's correction to the basis limit and ωB97M-V's solvation. The separate reactants are the cluster alone, and the etchant with its waters, each at 1 mol/L but for water, which is pure.", "Against eight measured equilibria, ωB97M-V's net reactions are 28 kJ/mol (109%) too favourable for the four in which HF replaces a borate's OH, and 6 (47%) off on average for the rest.", "Against the NBS tables (Wagman et al., J. Phys. Chem. Ref. Data 11, Suppl. 2, 1982), ωB97M-V in SMD hydrates a lone HF 14 kJ/mol (43%) too weakly, and a water 4 kJ/mol (16%) too strongly, which by itself makes the side with HF too high."], "members": [{"member": "SiH₃–SiH₃", "ωB97M-V": -116.2, "PBE0-D3(BJ)": -93.1, "r²SCAN-D4": -108.8, "LC-ωPBE-D3(BJ)": -101.3, "CCSD(T)": -111.1, "ωB97M-V in C-PCM": -117.5}, {"member": "SiH₂(NH₂)–SiH₃", "ωB97M-V": -156.1, "PBE0-D3(BJ)": -132.1, "r²SCAN-D4": -148.7, "LC-ωPBE-D3(BJ)": -141.3, "CCSD(T)": -150.2, "ωB97M-V in C-PCM": -157.0}, {"member": "SiH(NH₂)₂–SiH₃", "ωB97M-V": -168.8, "PBE0-D3(BJ)": -146.0, "r²SCAN-D4": -164.9, "LC-ωPBE-D3(BJ)": -153.9, "CCSD(T)": -163.2, "ωB97M-V in C-PCM": -169.6}, {"member": "Si(NH₂)₃–SiH₃", "ωB97M-V": -174.0, "PBE0-D3(BJ)": -150.6, "r²SCAN-D4": -168.6, "LC-ωPBE-D3(BJ)": -159.7, "CCSD(T)": -167.4, "ωB97M-V in C-PCM": -174.7}], "agreement": {"margin": 4.0, "all methods": {"on_each_member's_sign": {"agree": 4, "disagree": 0}, "on_each_pair's_order": {"agree": 5, "disagree": 0, "too_close_to_tell": 1}}, "PBE0-D3(BJ) against ωB97M-V": {"on_each_member's_sign": {"agree": 4, "disagree": 0}, "on_each_pair's_order": {"agree": 6, "disagree": 0}, "mean_difference": 23.3, "mean_absolute_difference_as_percent_of_the_mean_size": 15.2, "mean_absolute_difference_in_changes_between_members_as_percent_of_their_mean_size": 2.1}, "r²SCAN-D4 against ωB97M-V": {"on_each_member's_sign": {"agree": 4, "disagree": 0}, "on_each_pair's_order": {"agree": 5, "disagree": 0, "too_close_to_tell": 1}, "mean_difference": 6.03, "mean_absolute_difference_as_percent_of_the_mean_size": 3.9, "mean_absolute_difference_in_changes_between_members_as_percent_of_their_mean_size": 6.7}, "LC-ωPBE-D3(BJ) against ωB97M-V": {"on_each_member's_sign": {"agree": 4, "disagree": 0}, "on_each_pair's_order": {"agree": 6, "disagree": 0}, "mean_difference": 14.7, "mean_absolute_difference_as_percent_of_the_mean_size": 9.6, "mean_absolute_difference_in_changes_between_members_as_percent_of_their_mean_size": 1.0}, "CCSD(T) against ωB97M-V": {"on_each_member's_sign": {"agree": 4, "disagree": 0}, "on_each_pair's_order": {"agree": 6, "disagree": 0}, "mean_difference": 5.8, "mean_absolute_difference_as_percent_of_the_mean_size": 3.8, "mean_absolute_difference_in_changes_between_members_as_percent_of_their_mean_size": 2.6}, "ωB97M-V in C-PCM against ωB97M-V": {"on_each_member's_sign": {"agree": 4, "disagree": 0}, "on_each_pair's_order": {"agree": 6, "disagree": 0}, "mean_difference": -0.925, "mean_absolute_difference_as_percent_of_the_mean_size": 0.6, "mean_absolute_difference_in_changes_between_members_as_percent_of_their_mean_size": 1.0}}}]}